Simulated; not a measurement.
{"film": "ZrSi2", "face": "ZrSi₂(021)", "precursor": "Zr(CH3O)(MeCp)2(CH3)", "co_reactants": ["SiH3N(CH3)2"], "abbreviations": {"MeCpH": "1-methylcyclopentadiene, C6H8", "MeCp": "methylcyclopentadienyl, C6H7"}, "about": "A calculated cycle of thermal atomic layer deposition (ALD), in growth on one face of the film itself, so it says nothing of nucleation on another material. Its values are calculated, and use a measurement only where they say so. The precursor and the process may never have been tried, and volatility wasn't calculated. * marks an adsorbed species, (g) a gas and (s) a solid. Formulas show which atoms are joined, and no multiple bonds.", "caveat": "In rev-vdW-DF2's tests of this slab with Cl, CO and an adatom, a finer k-mesh than the energies' moved an energy of adsorption by up to 0.02 eV (1.3%), a wider cell (where the site was the same) by 0.03 eV (2.3%), and more held layers by 0.10 eV (7.1%), where the percentages are of those energies' mean size. By rev-vdW-DF2's static energies this ending would take up more Si even at the film's Si-poor limit, so a lone fragment here binds to a face that would probably be partly covered.", "series": ["Thermal ALD on ZrSi₂(021) with SiH3N(CH3)2, in which the metal's precursor changes", "Thermal ALD on ZrSi₂(021) from Zr(CH3O)(MeCp)2(CH3), in which the co-reactant changes", "Thermal ALD from Zr(CH3O)(MeCp)2(CH3) and SiH3N(CH3)2, in which the film or its face changes"], "conditions": "Zr(CH3O)(MeCp)2(CH3) at 10 Pa for 2 s, then SiH3N(CH3)2 at 100 Pa for 10 s, each followed by 5 s in vacuum.", "method": {"slab": "The slab was cut from the crystal at rev-vdW-DF2's lattice (a = 3.698, b = 14.789, c = 3.674 Å), and is 8.9 Å thick, with its lowest 56% of atoms held and Si outermost. In rev-vdW-DF2 it had the lowest surface energy, by only 2.8%, of 36 endings of 9 low-index faces that aren't polar, each in its smallest cell, at chemical potentials midway between those of the film's equilibria with its two neighbouring solids.", "dft": "Plane-wave PAW DFT in our DFT code. Each adsorbed fragment and each step was calculated alone on a slab about 11 to 14 Å wide. Learned potentials proposed poses and paths, and rev-vdW-DF2 gave the structures and the adsorbates' harmonic vibrations. r²SCAN+rVV10, optB88-vdW and RPBE are single points on those. optB88-vdW is close kin to rev-vdW-DF2, so their agreement shows little. RPBE has no dispersion, and can leave a molecule unbound on those structures, which acts as a false barrier to its landing, so its kinetics means little for bulky precursors.", "network": "The steps were listed by rule: the loss of each ligand, the scissions of small fragments, chosen transfers of H and of ligands, and the ways to volatile products. A step outside that list may be faster. A metal complex or silane that any of our cycles doses is taken only in the pose in which it lands, even where a step makes it on the face. Some have a form that is lower by 0.2 to about 2 eV, so such a step can be far too slow. A larger ligand breaks down only by the one or two routes that a rough search with the learned potential PET-MAD found easiest, and takes H in one order. That choice matters: for one Ru precursor, adding other cycles' carbon fragments cut the growth 7 to 600 times, and the precursor's own deposition thousands of times.", "rates": "Harmonic transition-state theory, on the adsorbates' own modes less a saddle's lowest, with those under 50 cm⁻¹ raised to that, and ideal gases with their full entropy. There's no tunnelling, and equivalent paths count once. Diffusion and a molecule's landing in its adsorbed state are assumed to have no barrier. An atom joins or leaves a solid, with no barrier, as a bare adatom. On a flat face a lone one usually lies well above the solid, so the last ligand may leave more easily at a real step or island. A metal atom can also do so with one of the face's O, as at a kink, and in a further run with one halogen. Either can give etching, which may or may not be real. Where DFT's layers of a compound film's own elements, or of Al or Zn, gather into islands, atoms also pass straight between those and the solids, which can speed etching as well as growth, though a step's values are a lone adatom's. Other atoms first have to leave theirs.", "simulation": "Our own mean-field rate equations, with 15 sites a nm² and nothing fitted to measurements, ran from the clean face for up to 100 cycles. Residues can go on building up for thousands, so even a growth that isn't marked as still changing may later fall, or stop. By-products never return, one with a metal, Si or B but no C or H leaves no faster than its vapour pressure in that functional allows (where it isn't also a reactant, and the calculated solids and 100 Pa of O2 can make it up; RPBE's is often many powers of ten above the others', and can give false etching), and the face keeps its structure. In a cycle, residues stay on top and block the face, and a solid that their chemical potentials favour is only noted. The precursor was also run by itself, on the steps that all its cycles on this face share, and once more with its metal's carbides, nitrides, oxides and phosphides free to grow and one atomic layer of the film within reach. Any carbon of its own can also become graphite, with no barrier, in a third such run, and in no other. In those three its own O, and its N except on a nitride, are crowded as its other fragments are. No other solid has a surface of its own, so the model can miss the growth of an oxide that ends a real window. The cycles ended sooner only where they repeated exactly, or were very slow to integrate. Any others are marked as still changing if their deposit varied by over 5% plus 0.005 atoms a nm² in the last 30, unless they swing. A swing's mean can depend on the time steps. The metal and each calculated compound of the film's two elements can grow, with no barrier to nucleation or to mixing, though a bare metal atom reaches a compound only through its pure solid, and one atomic layer of the earlier film can react in each cycle, or in the whole of a reactant's run by itself. Many windows rest on that depth. Si or B that nothing takes up stays adsorbed, so its dose limits itself by assumption. Bare foreign adatoms that are under 1e-20 a site name no solid, unless the face also holds islands of them, or bare carbon chains.", "crowding": "A fragment's binding weakens as in DFT's layers of it, or of one with the same two or more atoms other than H, and steeply beyond the densest, which a small cell can make too sharp for a large ligand. Any other, and NH3, is raised by the layer's spreading pressure times its van der Waals footprint, and if it's volatile by at most its binding. Any attraction in DFT's layers is left out, unless single atoms gather into islands. A gas with a calculated vapour pressure counts as volatile above 1e-4 Pa, a sharp switch that can itself start or stop the growth. Only this cycle's own layers lend their curves, so another cycle on this face may crowd the same fragment differently. A molecule that may lie on top of the layer takes almost no room, so one that evaporates slowly can pile up past a layer. A metal complex's saddle is raised as its reactants are, and any other by the mean of its two sides. There are no hydrogen bonds between unlike species, so NH3 and H2O are hindered too much. In 5678 of our rev-vdW-DF2 calculations of a fragment or a saddle in a layer of another, made after this rule was chosen, the mean rise was 0.52 eV, and 0.80 eV by this rule, whose mean error was 0.50 eV (77% of the rises' mean size). 40% of those layers were of O, CO, Cl or F, and 75% on pure metals. A full layer can jam, since a step's products need their whole size in it, which can give a false lack of growth. Growth can be very sensitive to those sizes: making one residue 7% smaller cut one cycle's a hundredfold, and giving fragments that differ only in H their own sizes, in place of one, moved some onsets by over 200 K, in several functionals alike. The model also assumes that H crowds only H, that bare metal atoms crowd only each other, that a co-reactant's own O, N, halogen, Si, B, Al or Zn species crowd only each other (but for O beside a halide or oxide precursor), and that all the rest crowd each other. In DFT's layers those groups do crowd each other. The assumption stands in for a real layer's defects and for reactions on top of it, so the groups' amounts can add up to more than a real face holds. One further run has a single group. Where a layer was calculated in two cells, and its lone fragment binds more strongly in the wider one than in the narrower, that gain is left out, as is any smaller repulsion."}, "checks_against_measurements": ["This model missed our pass mark against published processes (70% of each outcome right, and temperatures within 50 K, better than guessing their median and 75% in order). So did an earlier version, whose cases guided its changes. It ran at its own doses, on flat faces, and is fitted to no case, but wasn't built blind to any. Growth counted, self-limited or not, at any temperature that the paper tried, unless one foreign solid stayed favoured. The figures are rev-vdW-DF2's. Its new cases are too few for a pass. Of 6 processes that grew the metal, it grew it in 3, but all of those are just old cases with one more dose. In 6 that grew an oxide or a nitride, it grew no metal, but nothing else either. For 7 precursors, its temperatures of decomposition were a mean 219 K from the published ones (42% of the absolute temperature; +162 K with its sign), or 120 K (23%; +40 K) if their carbon can become graphite, against 85 K for guessing their median. Many of the published ones are only upper bounds, and one is disputed. On the old cases, which are no test of the changes, it grew the metal in 19 of the 24 that did (RPBE in 4, and rev-vdW-DF2 in 2 if every adsorbate crowds every other), and wrongly in 3 of the 11 that didn't. It was off by 78 K (16%; +58 K) in 18 lowest reported temperatures of growth, against 47 K for guessing, and by 267 K (50%; +255 K) in 8 of decomposition, or 126 K (24%; +37 K) with graphite, against 86 K. Temperatures outside 50 to 650 °C count as those ends, and without graphite 9 of the 15 precursors didn't decompose below 650 °C. Most of the processes that grew the metal burn the ligands of Ru, Rh or Ir, and none confirms the model's growth from a chloride, or of a silicide or an aluminide.", "The model also missed our pass mark on published processes for Co, Cu, Ni, Pt, W and four nitrides, with no silicide or aluminide among them. They were listed beforehand, but the model was then changed after runs on closely related cycles, and a few weren't calculated. In rev-vdW-DF2 it grew the metal in 13 of 15 that did (7 if every adsorbate crowds every other, and 4 in RPBE), though two of those were only a Cu precursor's own decomposition. The count stayed at 13 until more of nitrogen's steps were added, which made it 14, but that came after these results had been seen, so the gain is no test. It grew the metal in just 2 of 12 more that had been set aside as poorer tests. It grew a conducting nitride in 2 of 10 that did, and only from 450 °C. Of 28 that gave an oxide, another nitride or nothing, it wrongly grew the conductor in 11 (4 with that crowding), and nothing in 14. With O₂ or O₃ as the only co-reactant, all 12 processes of Co, Cu, Ni and W really gave oxides, but it gave the metal in 7. It was off by a mean 122 K (23% of the absolute temperature; +89 K with its sign) in 11 lowest reported temperatures of growth, most of all on the nitrides, against 79 K for guessing their median. In 11 temperatures of decomposition, many only bounds and none on Cu or Ni, it was off by 264 K (51%; +264 K), or 135 K (26%; +84 K) with graphite, against 66 K. Those figures count as 650 °C the 2 that didn't grow below that, and the 7 that didn't decompose (1 with graphite).", "Against the tabulated enthalpies of 26 whole reactions of 12 precursors (halides, carbonyls and RuO₄), for each molecule of precursor, the mean absolute error was 1.57 eV (47% of the mean size) in rev-vdW-DF2, 1.59 (47%) in r²SCAN+rVV10, 1.94 (57%) in optB88-vdW and 1.76 (52%) in RPBE. Every one was too far uphill in every method, so the methods' spread doesn't show this error. VASP repeated three of them in all but RPBE, and was a further 0.05 to 0.36 eV uphill (2% to 13% of the error). In rev-vdW-DF2, 93 differences between them of over 0.3 eV (5.1 on average) were 15% off, and 95% had the right sign. So rev-vdW-DF2 missed our pass mark (0.5 eV and 15%). For 3 that burn two precursors' ligands, the mean absolute error was 5.53 eV (8.9% of the mean size) in rev-vdW-DF2, 4.46 (7.1%) in r²SCAN+rVV10, 5.67 (9.1%) in optB88-vdW and 4.88 (7.8%) in RPBE. So rev-vdW-DF2 missed our pass mark (the same).", "Against 15 barriers of small molecules on Ru, Rh, Ir and NiAl, derived from measurements (three are those of functionals that match molecular beams, one of them RPBE), the mean absolute error was 0.41 eV (46% of the mean size) in rev-vdW-DF2, 0.50 (55%) in r²SCAN+rVV10, 0.35 (39%) in optB88-vdW and 0.16 (18%) in RPBE. On average rev-vdW-DF2 put the 7 from the gas 0.56 eV (77%) too low, the 5 splittings on the surface 0.29 eV (31%) too low and the 3 recombinations 0.28 eV (22%) too high. In rev-vdW-DF2, 29 differences between them of over 0.2 eV (0.87 on average) were 58% off, and 86% had the right sign. So rev-vdW-DF2 missed our pass mark (0.2 eV and 25%, with differences under 50% off and 85% right in sign). RPBE met it. Trends between faces are barely tested. No measured case had a halogen, a precursor or a large ligand, or was on Mo or a silicide.", "Against 9 binding energies of H, O and small molecules on Ru, Rh and Ir, derived from measurements, the mean absolute error was 0.33 eV (29% of the mean size) in rev-vdW-DF2, 0.49 (43%) in r²SCAN+rVV10, 0.33 (29%) in optB88-vdW and 0.29 (25%) in RPBE. In rev-vdW-DF2, all of them were too strong. RPBE's error is mostly that of NH₃ and two alkanes, which it binds too weakly or not at all. In rev-vdW-DF2, 7 differences between them of over 0.2 eV (0.61 on average) were 25% off, and 100% had the right sign. So rev-vdW-DF2 missed our pass mark (0.2 eV and 25%, with differences under 50% off and 85% right in sign). Trends between faces are barely tested. No measured case had a halogen, a precursor or a large ligand, or was on Mo or a compound."], "this_network": {"fragments": 119, "steps": {"with a saddle": 178, "with no saddle on their lowest proposed path": 4, "with an estimated top": 9, "left out for want of a value": 1}, "layers": 21, "left_out": ["Zr(MeCp)* → Zr* + (MeCp)*"]}, "how_steps_are_given": "Each functional's list is the reaction energy and the barrier (electronic, in eV), and log10 of the rate constant per second at 200, 300 and 400 °C. All are for the bare face, and count from reactants that lie apart, so crowding changes them. A rate is the constant times each reactant's coverage, and a landing's is for one site at its dose's pressure. The bonds and the prefactor are rev-vdW-DF2's, and the prefactor goes with the electronic barrier at 300 °C. The lists of fastest steps rank only scissions, chosen transfers and desorption, and not additions or most other reverse steps, which may be faster.", "cycle": {"simulation": "rev-vdW-DF2's at 400 °C", "outcome": "no growth of ZrSi2, with solid SiC favoured", "route": "A closed route for one unit of film, which doesn't run at any useful rate. It's pieced together from the commonest steps in any of that simulation's cycles, with a preference for taking up a co-reactant and for ordinary by-products.", "net": {"reaction": "Zr(CH3O)(MeCp)2(CH3)(g) + 2 SiH3N(CH3)2(g) → ZrSi2(s) + MeCpH(g) + cyclo[C(CH2)CHCHCHCH](g) + 2 CH3NCH2(g) + 1/2 C2H4(g) + HCHO(g) + 5 H2(g)", "electronic energy, and free energy at 200, 300 and 400 °C with each gas at 1 bar, in eV": {"rev-vdW-DF2": [7.18, 1.6, 0.62, -0.36], "r²SCAN+rVV10": [8.23, 2.65, 1.67, 0.69], "optB88-vdW": [7.53, 1.95, 0.97, -0.01], "RPBE": [6.07, 0.5, -0.48, -1.46]}, "agreement": "The functionals disagree on the sign at 300 °C, where they differ by up to 2.15 eV, or 230% of its mean size."}, "doses": [{"dose": "Zr(CH3O)(MeCp)2(CH3)", "sum": "Zr(CH3O)(MeCp)2(CH3)(g) + 2 Si* → ZrSi2(s) + MeCpH(g) + cyclo[C(CH2)CHCHCHCH](g) + HCHO(g) + 2 H2(g) + C*", "steps": [{"step": "Zr(CH3O)(MeCp)2(CH3)(g) → Zr(CH3O)(MeCp)2(CH3)*", "rev-vdW-DF2": [-1.42, 0.0, 3.7, 3.6, 3.6], "r²SCAN+rVV10": [-1.62, 0.0, 3.7, 3.6, 3.6], "optB88-vdW": [-1.5, 0.0, 3.7, 3.6, 3.6], "RPBE": [0.06, 0.06, -4.2, -3.9, -3.6]}, {"step": "Zr(CH3O)(MeCp)2(CH3)* → Zr(CH3O)(MeCp)2* + CH3*", "note": "Its top isn't a converged saddle, but is held where a learned potential's was.", "rev-vdW-DF2": [-1.16, 0.29, 10.9, 11.4, 11.8], "r²SCAN+rVV10": [-1.2, 0.37, 10.1, 10.7, 11.2], "optB88-vdW": [-1.1, 0.25, 11.3, 11.8, 12.1], "RPBE": [-0.54, 0.01, 13.0, 13.1, 13.1], "log10_prefactor": 14.0}, {"step": "Zr(CH3O)(MeCp)2* → Zr(CH3O)(MeCp)* + (MeCp)*", "rev-vdW-DF2": [-0.62, 1.13, 1.7, 3.7, 5.1], "r²SCAN+rVV10": [-0.62, 1.19, 1.1, 3.2, 4.6], "optB88-vdW": [-0.52, 1.13, 1.7, 3.7, 5.1], "RPBE": [-0.44, 1.3, -0.1, 2.2, 3.8], "bonds_at_the_saddle": "Zr–C 2.61 Å", "log10_prefactor": 13.6}, {"step": "Zr(CH3O)(MeCp)* → Zr(MeCp)* + CH3O*", "rev-vdW-DF2": [-0.3, 0.69, 5.9, 7.2, 8.1], "r²SCAN+rVV10": [-0.36, 0.7, 5.8, 7.1, 8.0], "optB88-vdW": [-0.28, 0.69, 6.0, 7.2, 8.1], "RPBE": [-0.42, 0.45, 8.6, 9.4, 10.0], "bonds_at_the_saddle": "Zr–O 2.96 Å", "log10_prefactor": 13.3}, {"step": "Zr(MeCp)* → Zr(cyclo[C(CH2)CHCHCHCH])* + H*", "rev-vdW-DF2": [-0.11, 1.21, 1.3, 3.3, 4.7], "r²SCAN+rVV10": [-0.2, 1.31, 0.3, 2.4, 3.9], "optB88-vdW": [-0.06, 1.27, 0.7, 2.8, 4.3], "RPBE": [0.04, 1.4, -0.8, 1.6, 3.2], "bonds_at_the_saddle": "C–H 1.86 Å", "log10_prefactor": 13.9}, {"step": "Zr(cyclo[C(CH2)CHCHCHCH])* → Zr* + cyclo[C(CH2)CHCHCHCH]*", "rev-vdW-DF2": [1.51, 2.4, -11.8, -7.5, -4.4], "r²SCAN+rVV10": [1.54, 2.57, -13.7, -9.0, -5.7], "optB88-vdW": [1.56, 2.4, -11.9, -7.5, -4.4], "RPBE": [1.79, 2.68, -14.8, -9.9, -6.5], "bonds_at_the_saddle": "Zr–C 2.87 Å", "log10_prefactor": 13.6}, {"step": "cyclo[C(CH2)CHCHCHCH]* → cyclo[C(CH2)CHCHCHCH](g)", "rev-vdW-DF2": [2.32, 2.32, -6.4, -2.2, 0.8], "r²SCAN+rVV10": [2.6, 2.6, -9.3, -4.6, -1.3], "optB88-vdW": [2.25, 2.25, -5.7, -1.6, 1.3], "RPBE": [1.07, 1.07, 6.9, 8.8, 10.1], "log10_prefactor": 18.2}, {"step": "CH3O* → HCHO* + H*", "rev-vdW-DF2": [0.39, 1.63, -3.5, -0.8, 1.1], "r²SCAN+rVV10": [0.4, 1.74, -4.7, -1.7, 0.3], "optB88-vdW": [0.4, 1.7, -4.3, -1.4, 0.6], "RPBE": [0.45, 1.81, -5.4, -2.3, -0.2], "bonds_at_the_saddle": "C–H 1.76 Å", "log10_prefactor": 13.5}, {"step": "HCHO* → HCHO(g)", "rev-vdW-DF2": [1.9, 1.9, -2.2, 1.1, 3.4], "r²SCAN+rVV10": [2.05, 2.05, -3.8, -0.2, 2.3], "optB88-vdW": [1.92, 1.92, -2.5, 0.9, 3.3], "RPBE": [1.25, 1.25, 4.7, 6.8, 8.3], "log10_prefactor": 17.8}, {"step": "CH3* → CH2* + H*", "rev-vdW-DF2": [0.31, 1.05, 3.0, 4.7, 5.9], "r²SCAN+rVV10": [0.3, 1.15, 2.0, 3.9, 5.2], "optB88-vdW": [0.3, 1.08, 2.7, 4.5, 5.7], "RPBE": [0.39, 1.14, 2.1, 4.0, 5.3], "bonds_at_the_saddle": "C–H 1.79 Å", "log10_prefactor": 14.0}, {"step": "CH2* → CH* + H*", "rev-vdW-DF2": [-0.38, 0.76, 6.0, 7.2, 8.0], "r²SCAN+rVV10": [-0.44, 4.7, 6.1, 7.1], "optB88-vdW": [-0.32, 0.83, 5.2, 6.6, 7.5], "RPBE": [-0.29, 4.7, 6.1, 7.1], "bonds_at_the_saddle": "C–H 1.63 Å", "log10_prefactor": 13.9}, {"step": "CH* → C* + H*", "rev-vdW-DF2": [0.1, 1.62, -3.0, -0.1, 1.9], "r²SCAN+rVV10": [0.07, 1.73, -4.1, -1.1, 1.0], "optB88-vdW": [0.06, 1.6, -2.8, 0.0, 2.0], "RPBE": [0.19, 1.65, -3.4, -0.5, 1.6], "bonds_at_the_saddle": "C–H 1.68 Å", "log10_prefactor": 14.1}, {"step": "(MeCp)* + H* → MeCpH*", "rev-vdW-DF2": [0.14, 0.91, 3.7, 5.3, 6.4], "r²SCAN+rVV10": [0.12, 0.97, 3.1, 4.8, 6.0], "optB88-vdW": [0.18, 0.97, 3.1, 4.8, 6.0], "RPBE": [0.29, 0.93, 3.5, 5.1, 6.3], "bonds_at_the_saddle": "C–H 1.46 Å", "log10_prefactor": 13.3}, {"step": "MeCpH* → MeCpH(g)", "rev-vdW-DF2": [1.5, 1.5, 3.3, 6.0, 7.8], "r²SCAN+rVV10": [1.71, 1.71, 1.1, 4.1, 6.2], "optB88-vdW": [1.47, 1.47, 3.7, 6.3, 8.1], "RPBE": [0.06, 0.06, 13.0, 13.1, 13.1], "log10_prefactor": 19.2}, {"step": "2 H* → H2*", "times": "2", "rev-vdW-DF2": [0.97, 1.3, 0.1, 2.5, 4.1], "r²SCAN+rVV10": [1.15, 1.46, -1.6, 1.0, 2.9], "optB88-vdW": [0.96, 1.33, -0.2, 2.1, 3.8], "RPBE": [0.93, 1.29, 0.2, 2.5, 4.1], "bonds_at_the_saddle": "H–H 1.20 Å", "log10_prefactor": 13.8}, {"step": "H2* → H2(g)", "times": "2", "rev-vdW-DF2": [0.14, 0.14, 13.0, 13.1, 13.1], "r²SCAN+rVV10": [0.17, 0.17, 13.0, 13.1, 13.1], "optB88-vdW": [0.11, 0.11, 13.0, 13.1, 13.1], "RPBE": [-0.06, 0.0, 13.0, 13.1, 13.1], "log10_prefactor": 14.3}, {"step": "Zr* → Zr(s)", "reaction_energy_eV": {"rev-vdW-DF2": 0.42, "r²SCAN+rVV10": 0.54, "optB88-vdW": 0.37, "RPBE": 0.44}}, {"step": "1/2 Zr(s) + Si* → 1/2 ZrSi2(s)", "times": "2", "reaction_energy_eV": {"rev-vdW-DF2": -0.78, "r²SCAN+rVV10": -0.8, "optB88-vdW": -0.73, "RPBE": -0.72}}]}, {"dose": "SiH3N(CH3)2", "sum": "2 SiH3N(CH3)2(g) + C* → 2 CH3NCH2(g) + 1/2 C2H4(g) + 3 H2(g) + 2 Si*", "steps": [{"step": "SiH3N(CH3)2(g) → SiH3N(CH3)2*", "times": "2", "rev-vdW-DF2": [-1.38, 0.0, 5.0, 4.9, 4.9], "r²SCAN+rVV10": [-1.54, 0.0, 5.0, 4.9, 4.9], "optB88-vdW": [-1.26, 0.0, 5.0, 4.9, 4.9], "RPBE": [-0.08, 0.0, -1.1, -1.1, -1.0]}, {"step": "SiH3N(CH3)2* → SiH2N(CH3)2* + H*", "times": "2", "rev-vdW-DF2": [-0.53, 0.21, 11.4, 11.7, 12.0], "r²SCAN+rVV10": [-0.58, 0.32, 10.2, 10.8, 11.1], "optB88-vdW": [-0.63, 0.25, 11.0, 11.4, 11.6], "RPBE": [-0.9, 0.23, 11.2, 11.5, 11.8], "bonds_at_the_saddle": "Si–H 1.73 Å", "log10_prefactor": 13.6}, {"step": "SiH2N(CH3)2* → SiHN(CH3)2* + H*", "times": "2", "rev-vdW-DF2": [-0.31, 0.45, 8.9, 9.6, 10.1], "r²SCAN+rVV10": [-0.4, 0.47, 8.7, 9.5, 10.0], "optB88-vdW": [-0.2, 0.57, 7.7, 8.6, 9.3], "RPBE": [-0.35, 0.44, 9.0, 9.7, 10.2], "bonds_at_the_saddle": "Si–H 2.17 Å", "log10_prefactor": 13.6}, {"step": "SiHN(CH3)2* → SiN(CH3)2* + H*", "times": "2", "rev-vdW-DF2": [-0.66, 0.26, 11.3, 11.7, 12.0], "r²SCAN+rVV10": [-0.71, 0.27, 11.2, 11.6, 11.9], "optB88-vdW": [-0.59, 0.3, 10.9, 11.3, 11.7], "RPBE": [-0.68, 0.24, 11.5, 11.9, 12.2], "bonds_at_the_saddle": "Si–H 2.05 Å", "log10_prefactor": 14.0}, {"step": "SiN(CH3)2* → N(CH3)2* + Si*", "times": "2", "rev-vdW-DF2": [-0.39, 0.91, 1.9, 3.6, 4.7], "r²SCAN+rVV10": [-0.39, 1.03, 0.7, 2.5, 3.9], "optB88-vdW": [-0.42, 0.93, 1.7, 3.4, 4.6], "RPBE": [0.05, 1.19, -1.0, 1.2, 2.7], "bonds_at_the_saddle": "N–Si 2.31 Å", "log10_prefactor": 11.6}, {"step": "N(CH3)2* → CH3NCH2* + H*", "times": "2", "rev-vdW-DF2": [0.3, 1.29, 1.1, 3.2, 4.7], "r²SCAN+rVV10": [0.22, 1.4, 0.0, 2.3, 3.9], "optB88-vdW": [0.32, 1.35, 0.4, 2.6, 4.2], "RPBE": [0.37, 1.42, -0.3, 2.0, 3.7], "bonds_at_the_saddle": "C–H 1.78 Å", "log10_prefactor": 14.5}, {"step": "CH3NCH2* → CH3NCH2(g)", "times": "2", "rev-vdW-DF2": [1.79, 1.79, 0.0, 3.1, 5.3], "r²SCAN+rVV10": [1.98, 1.98, -2.1, 1.5, 3.9], "optB88-vdW": [1.78, 1.78, 0.1, 3.3, 5.4], "RPBE": [0.82, 0.82, 10.3, 11.7, 12.6], "log10_prefactor": 18.9}, {"step": "C* + H* → CH*", "rev-vdW-DF2": [-0.1, 1.52, -2.8, 0.0, 2.0], "r²SCAN+rVV10": [-0.07, 1.66, -4.2, -1.2, 1.0], "optB88-vdW": [-0.06, 1.54, -3.0, -0.1, 1.8], "RPBE": [-0.19, 1.47, -2.2, 0.5, 2.4], "bonds_at_the_saddle": "C–H 1.68 Å", "log10_prefactor": 13.4}, {"step": "CH* + H* → CH2*", "rev-vdW-DF2": [0.38, 1.14, 1.2, 3.3, 4.8], "r²SCAN+rVV10": [0.44, 1.33, -0.8, 1.6, 3.4], "optB88-vdW": [0.32, 1.15, 1.1, 3.2, 4.7], "RPBE": [0.29, 1.17, 0.9, 3.0, 4.5], "bonds_at_the_saddle": "C–H 1.63 Å", "log10_prefactor": 13.3}, {"step": "2 CH2* → C2H4*", "times": "1/2", "rev-vdW-DF2": [0.09, 0.79, 3.7, 5.2, 6.3], "r²SCAN+rVV10": [0.14, 0.91, 2.4, 4.1, 5.3], "optB88-vdW": [0.16, 0.86, 2.9, 4.5, 5.7], "RPBE": [0.08, 0.9, 2.5, 4.2, 5.4], "bonds_at_the_saddle": "C–C 2.06 Å", "log10_prefactor": 12.1}, {"step": "C2H4* → C2H4(g)", "times": "1/2", "rev-vdW-DF2": [1.25, 1.25, 4.0, 6.3, 7.8], "r²SCAN+rVV10": [1.45, 1.45, 1.9, 4.5, 6.3], "optB88-vdW": [1.18, 1.18, 4.9, 7.0, 8.4], "RPBE": [0.53, 0.53, 11.8, 12.7, 13.1], "log10_prefactor": 17.3}, {"step": "2 H* → H2*", "times": "3", "values": "as above"}, {"step": "H2* → H2(g)", "times": "3", "values": "as above"}]}]}, "competing_reactions": {"fastest_steps_of_each_reactant_and_ligand": {"Zr(CH3O)(MeCp)2(CH3)*": [{"step": "Zr(CH3O)(MeCp)2(CH3)* → Zr(CH3O)(MeCp)2* + CH3*", "values": "as above"}, {"step": "Zr(CH3O)(MeCp)2(CH3)* → Zr(CH3O)(MeCp)2(CH2)* + H*", "rev-vdW-DF2": [-0.82, 0.75, 6.5, 7.6, 8.5], "r²SCAN+rVV10": [-0.86, 0.85, 5.4, 6.8, 7.7], "optB88-vdW": [-0.86, 0.77, 6.3, 7.4, 8.3], "RPBE": [-0.5, 1.01, 3.7, 5.3, 6.5], "bonds_at_the_saddle": "C–H 1.57 Å", "log10_prefactor": 14.2}, {"step": "Zr(CH3O)(MeCp)2(CH3)* → Zr(CH3O)(MeCp)2(CH3)(g)", "rev-vdW-DF2": [1.42, 1.42, 5.2, 7.6, 9.3], "r²SCAN+rVV10": [1.62, 1.62, 3.0, 5.8, 7.8], "optB88-vdW": [1.5, 1.5, 4.3, 6.9, 8.7], "RPBE": [-0.06, 0.0, 13.0, 13.1, 13.1], "log10_prefactor": 20.1}], "SiH3N(CH3)2*": [{"step": "SiH3N(CH3)2* → SiH2N(CH3)2* + H*", "values": "as above"}, {"step": "SiH3N(CH3)2* → N(CH3)2* + SiH3*", "note": "Its top isn't a converged saddle, but is held where a learned potential's was.", "rev-vdW-DF2": [-0.92, 0.45, 8.5, 9.4, 10.0], "r²SCAN+rVV10": [-0.93, 0.55, 7.4, 8.5, 9.2], "optB88-vdW": [-0.99, 0.38, 9.2, 9.9, 10.5], "RPBE": [-1.0, 0.41, 9.0, 9.8, 10.3], "log10_prefactor": 13.3}, {"step": "SiH3N(CH3)2* → SiH3N(CH3)2(g)", "rev-vdW-DF2": [1.38, 1.38, 5.2, 7.6, 9.3], "r²SCAN+rVV10": [1.54, 1.54, 3.4, 6.2, 8.1], "optB88-vdW": [1.26, 1.26, 6.4, 8.7, 10.2], "RPBE": [0.08, 0.08, 13.0, 13.1, 13.1], "log10_prefactor": 19.7}], "CH3*": [{"step": "CH3* → CH2* + H*", "values": "as above"}, {"step": "CH3* → CH3(g)", "rev-vdW-DF2": [2.82, 2.82, -12.3, -7.3, -3.8], "r²SCAN+rVV10": [2.79, 2.79, -12.0, -7.1, -3.6], "optB88-vdW": [2.76, 2.76, -11.7, -6.8, -3.4], "RPBE": [2.29, 2.29, -6.7, -2.7, 0.1], "log10_prefactor": 17.5}], "(MeCp)*": [{"step": "(MeCp)* → cyclo[C(CH2)CHCHCHCH]* + H*", "rev-vdW-DF2": [-0.42, 1.03, 2.6, 4.3, 5.4], "r²SCAN+rVV10": [-0.56, 1.1, 1.9, 3.7, 5.0], "optB88-vdW": [-0.36, 1.11, 1.9, 3.6, 4.9], "RPBE": [-0.27, 1.31, -0.3, 1.9, 3.4], "bonds_at_the_saddle": "C–H 1.68 Å", "log10_prefactor": 13.3}], "CH3O*": [{"step": "CH3O* → CH3* + O*", "rev-vdW-DF2": [-1.37, 1.55, -2.5, 0.3, 2.2], "r²SCAN+rVV10": [-1.42, 1.79, -5.0, -1.8, 0.4], "optB88-vdW": [-1.4, 1.49, -1.8, 0.8, 2.7], "RPBE": [-1.23, 1.59, -2.9, -0.1, 1.9], "bonds_at_the_saddle": "C–O 2.04 Å", "log10_prefactor": 13.9}, {"step": "CH3O* → HCHO* + H*", "values": "as above"}]}, "the_precursor_alone": {"about": "One dose and purge of the precursor on the clean face at 400 °C, in rev-vdW-DF2's simulation.", "gases_given_off_less_taken_up_per_nm2": {"H2(g)": 5.7, "Zr(CH3O)(MeCp)2(CH3)(g)": -1.3, "MeCpH(g)": 0.52, "cyclo[C(CH2)CHCHCHCH](g)": 0.021, "HCHO(g)": 0.011}, "left_on_each_nm2": {"Si*": 5.0, "Zr(cyclo[C(CH2)CHCHCHCH])*": 1.3, "O*": 1.3, "CCC*": 0.86, "cyclo[C(CH)CCHCHCH]*": 0.54, "cyclo[CCCHCHCH]*": 0.27}, "one_of_its_routes": "Zr(CH3O)(MeCp)2(CH3)(g) → Zr(cyclo[C(CH2)CHCHCHCH])* + MeCpH(g) + 2/3 CCC* + 3 H2(g) + O*", "steps": [{"step": "Zr(CH3O)(MeCp)2(CH3)(g) → Zr(CH3O)(MeCp)2(CH3)*", "values": "as above"}, {"step": "Zr(CH3O)(MeCp)2(CH3)* → Zr(CH3O)(MeCp)2* + CH3*", "values": "as above"}, {"step": "Zr(CH3O)(MeCp)2* → Zr(MeCp)2* + CH3O*", "note": "Its lowest proposed path had no saddle. Any further barrier is the height of a pose on that path over the lowest one.", "rev-vdW-DF2": [-0.6, 3.4, 5.0, 6.1], "r²SCAN+rVV10": [-0.65, 0.95, 2.7, 4.4, 5.6], "optB88-vdW": [-0.52, 0.9, 3.2, 4.8, 6.0], "RPBE": [-0.56, 1.05, 1.6, 3.5, 4.9], "log10_prefactor": 12.8}, {"step": "Zr(MeCp)2* → Zr(MeCp)* + (MeCp)*", "note": "Its top is the highest of several saddles.", "rev-vdW-DF2": [-0.33, 1.17, 1.1, 3.2, 4.7], "r²SCAN+rVV10": [-0.33, 1.22, 0.6, 2.8, 4.3], "optB88-vdW": [-0.28, 1.14, 1.5, 3.5, 5.0], "RPBE": [-0.3, 1.18, 1.0, 3.1, 4.6], "bonds_at_the_saddle": "Zr–C 2.52 Å", "log10_prefactor": 13.5}, {"step": "Zr(MeCp)* → Zr(cyclo[C(CH2)CHCHCHCH])* + H*", "values": "as above"}, {"step": "CH3O* → CH3* + O*", "values": "as above"}, {"step": "CH3* → CH2* + H*", "times": "2", "values": "as above"}, {"step": "CH2* → CH* + H*", "times": "2", "values": "as above"}, {"step": "CH* → C* + H*", "times": "4/3", "values": "as above"}, {"step": "CH* + C* → CHC*", "times": "2/3", "rev-vdW-DF2": [0.7, 1.85, -6.5, -3.1, -0.7], "r²SCAN+rVV10": [0.84, 2.13, -9.5, -5.6, -2.8], "optB88-vdW": [0.69, 1.83, -6.3, -2.9, -0.5], "RPBE": [0.7, 1.91, -7.1, -3.6, -1.1], "bonds_at_the_saddle": "C–C 2.25 Å", "log10_prefactor": 13.2}, {"step": "CHC* → C2* + H*", "times": "2/3", "rev-vdW-DF2": [-0.05, 1.24, 1.3, 3.4, 4.9], "r²SCAN+rVV10": [-0.19, 1.27, 1.0, 3.1, 4.7], "optB88-vdW": [-0.07, 1.27, 1.1, 3.2, 4.7], "RPBE": [0.05, 1.32, 0.4, 2.7, 4.3], "bonds_at_the_saddle": "C–H 1.63 Å", "log10_prefactor": 14.3}, {"step": "(MeCp)* + H* → MeCpH*", "values": "as above"}, {"step": "MeCpH* → MeCpH(g)", "values": "as above"}, {"step": "C2* + C* → CCC*", "times": "2/3", "rev-vdW-DF2": [0.04, 1.43, -2.0, 0.6, 2.4], "r²SCAN+rVV10": [0.2, 1.71, -5.0, -1.9, 0.3], "optB88-vdW": [0.09, 1.43, -2.1, 0.5, 2.4], "RPBE": [-0.04, 1.44, -2.2, 0.5, 2.3], "bonds_at_the_saddle": "C–C 1.91 Å", "log10_prefactor": 13.1}, {"step": "2 H* → H2*", "times": "3", "values": "as above"}, {"step": "H2* → H2(g)", "times": "3", "values": "as above"}]}, "by_thermodynamics": {"about": "Each reactant's most favourable overall reaction by itself or with the film, whatever its rate, among the calculated solids and this network's gases, by rev-vdW-DF2's free energy at 300 °C.", "Zr(CH3O)(MeCp)2(CH3)": {"reaction": "29/2 ZrSi2(s) + Zr(CH3O)(MeCp)2(CH3)(g) → 1/2 ZrO2(s) + 15 ZrSi(s) + 14 SiC(s) + 10 H2(g)", "electronic energy, and free energy at 200, 300 and 400 °C with each gas at 1 bar, in eV": {"rev-vdW-DF2": [-6.92, -12.7, -13.47, -14.23], "r²SCAN+rVV10": [-8.97, -14.75, -15.51, -16.28], "optB88-vdW": [-8.27, -14.05, -14.82, -15.59], "RPBE": [-3.07, -8.85, -9.62, -10.38]}, "agreement": "The functionals agree on the sign at 300 °C, where they differ by up to 5.89 eV, or 44% of its mean size."}, "SiH3N(CH3)2": {"reaction": "7/11 ZrSi2(s) + SiH3N(CH3)2(g) → 1/11 Si3N4(s) + 2 SiC(s) + 7/11 ZrN(s) + 9/2 H2(g)", "electronic energy, and free energy at 200, 300 and 400 °C with each gas at 1 bar, in eV": {"rev-vdW-DF2": [-2.01, -4.29, -4.62, -4.96], "r²SCAN+rVV10": [-2.11, -4.39, -4.72, -5.06], "optB88-vdW": [-2.2, -4.49, -4.81, -5.15], "RPBE": [-0.78, -3.07, -3.39, -3.73]}, "agreement": "The functionals agree on the sign at 300 °C, where they differ by up to 1.42 eV, or 32% of its mean size."}}, "decomposition_in_the_gas": {"method": "Single points in Gaussian bases in our DFT code, on PBE0-D3(BJ) structures, for the single steps that a search with the learned potential OrbMol-v2 found likeliest. Saddles have transition-state theory's rates, and bonds that break without one a ceiling, from rejoining at every collision. The rates are for 10 Pa of the vapour in 100 Pa of N2, and are forward ones alone, so less is lost where the products rejoin. Surfaces, chains and routes of several steps aren't counted, and can be far faster. Against 5 measured rates of silanes' and aluminium alkyls' eliminations at high pressure, the rates were off by a mean factor of 18.1 in ωB97M-V, 19.8 in PBE0-D3(BJ) and 86.0 in r²SCAN-D4. As free-energy barriers, in ωB97M-V, 8 differences between them of over 0.2 eV (0.68 on average) were 29% off, and 100% had the right sign. So ωB97M-V missed our pass mark (tenfold, with differences under 50% off and 85% right in sign). No transition metal's rate was checked, nor the slowing at low pressure. These rates aren't in the simulation.", "Zr(CH3O)(MeCp)2(CH3)": {"fastest_at_400_°C": "Zr(CH3O)(MeCp)2(CH3) → Zr(HCHO)(MeCp)2 + CH4", "log10 of the calculated channels' forward rate per second at 200, 300 and 400 °C": {"ωB97M-V": [-4.4, -1.5, 0.6], "PBE0-D3(BJ)": [-2.4, 0.2, 2.0], "r²SCAN-D4": [-1.9, 0.6, 2.4], "ωB97M(2)": [-3.8, -0.9, 1.0]}}, "SiH3N(CH3)2": {"fastest_at_400_°C": "SiH3N(CH3)2 → SiHN(CH3)2 + H2", "log10 of the calculated channels' forward rate per second at 200, 300 and 400 °C": {"ωB97M-V": [-14.8, -9.8, -6.3], "PBE0-D3(BJ)": [-13.4, -8.7, -5.3], "r²SCAN-D4": [-12.9, -8.3, -4.9], "ωB97M(2)": [-15.8, -10.6, -7.0], "CCSD(T)": [-15.0, -10.0, -6.5]}}}}, "simulated_growth": {"about": "Simulated every 25 °C. Growth is the metal's atoms a nm² in the last cycle, and counts from 0.15. It's unlimited, as in chemical vapour deposition, if it's over 30 or if a dose of the precursor by itself still deposits over a quarter as much after 200 to 1,900 s of it, on the shared steps, which lack any traps or routes that this cycle's add. That deposit may then still be changing, by tenfold or more. What one reactant deposits otherwise is named at about that share, and etching is a net loss of the metal. Such rates assume an endless supply of gas. Self-limited growth needn't be saturated, since the cycle may clear the residues that stop a reactant by itself. A window is where growth is self-limited, the metal's share of the deposit is within 9 at.% of the film's, the precursor doesn't go on depositing with its residues, and no foreign solid is named. One is named only if it's favoured at the end of every dose (in unlimited growth, of the precursor's), among the elements and the incomplete set of compounds, nearly all binary, that were calculated. The face also has to hold over one atom a nm² of each of its foreign elements, even if only in whole ligands, so a solid may be favoured within a window too. Of several, the one that gains most for each of its atoms is named, though another may be more stable. All four functionals put every checked deposition from a halide, a carbonyl or RuO4 too far uphill, by about half of its enthalpy's mean size, so a lack of growth, or etching, may be false even where they agree.", "doubt": "The precursor's carbon has no sink in the model's main runs, so any that stays shuts the face, and limits the growth by assumption. A lack of deposition by the precursor alone, or a window's upper end, is therefore no sign that it's stable. In the other limit, if its carbon can also become graphite with no barrier, which may be too easy, the precursor alone first goes on depositing at 500 °C in rev-vdW-DF2. Only bare C atoms and chains become graphite, so any other fragments can jam the face, and delay that by over 100 K.", "rev-vdW-DF2": {"outcomes": {"50 to 100 °C": "no growth of ZrSi2, with solid SiC favoured", "125 to 225 °C": "no growth of ZrSi2, with solid Si3N4 favoured", "250 to 325 °C": "no growth of ZrSi2, with solid SiC favoured", "350 °C": "no growth of ZrSi2, with solid C favoured", "375 to 650 °C": "no growth of ZrSi2, with solid SiC favoured"}, "°C": [100, 150, 200, 250, 300, 350, 400], "Zr in a cycle": [0, 0, 0, 0, 0, 0, 0], "Si in a cycle": [0, 0, 0, 0, 0, 0, 0], "Zr from the precursor alone, with no sink for its carbon": [0, 0, 0, 0, 0, 0, 0], "Zr from the precursor alone, if its residues can form solids, and its carbon graphite, with no barrier": [0, 0, 0, 0, 0, 0, 0], "still_changing_in_the_last_cycle": "450 to 475 and 600 to 625 °C", "C left in broken ligands by its first dose": [1.3, 9.0, 14, 18, 18, 17, 16], "at_400_°C_where_the_cycles_give_no_growth": {"left_on_each_nm2": {"Si*": 16, "CCC*": 1.7, "O*": 1.4, "Zr(cyclo[C(CH2)CHCHCHCH])*": 1.3}, "most_limiting_step": "The face is still slowly filling with O, of which the doses remove less than they bring."}}, "r²SCAN+rVV10": {"outcomes": {"50 to 125 °C": "no growth of ZrSi2, with solid SiC favoured", "150 to 325 °C": "no growth of ZrSi2, with solid Si3N4 favoured", "350 °C": "no growth of ZrSi2, with solid SiC favoured", "375 to 400 °C": "no growth of ZrSi2, with solid C favoured", "425 to 525 °C": "no growth of ZrSi2, with solid SiC favoured", "550 to 575 °C": "no growth of ZrSi2, with solid Si3N4 favoured", "600 to 650 °C": "no growth of ZrSi2, with solid SiC favoured"}, "°C": [100, 150, 200, 250, 300, 350, 400], "Zr in a cycle": [0, 0, 0, 0, 0, 0, 0], "Si in a cycle": [0, 0, 0, 0, 0, 0, 0], "Zr from the precursor alone, with no sink for its carbon": [0, 0, 0, 0, 0, 0, 0], "Zr from the precursor alone, if its residues can form solids, and its carbon graphite, with no barrier": [0, 0, 0, 0, 0, 0, 0], "still_changing_in_the_last_cycle": "525 °C", "C left in broken ligands by its first dose": [1.5, 5.4, 16, 15, 16, 18, 17], "at_400_°C_where_the_cycles_give_no_growth": {"left_on_each_nm2": {"Si*": 16, "Zr(cyclo[C(CH2)CHCHCHCH])*": 1.6, "CCC*": 0.97, "O*": 0.81}, "most_limiting_step": "Zr(cyclo[C(CH2)CHCHCHCH])* → Zr* + cyclo[C(CH2)CHCHCHCH]*, in the dose and purge of SiH3N(CH3)2. Its barrier on the bare face is 2.57 eV. Made ten times faster both ways, it raises the growth a few cycles later from 7.6e-05 to 0.00075, the most of 18 tried that pile up no residue. Over the last 20 of 200 more cycles the mean growth is 0.00071 with that haste, and 7.5e-05 without. It makes a bare adatom, which real growth may not need."}}, "optB88-vdW": {"outcomes": {"50 to 100 °C": "no growth of ZrSi2, with solid SiC favoured", "125 to 200 °C": "no growth of ZrSi2, with solid Si3N4 favoured", "225 to 500 °C": "no growth of ZrSi2, with solid SiC favoured", "525 to 575 °C": "no growth of ZrSi2, with solid Si3N4 favoured", "600 to 650 °C": "no growth of ZrSi2, with solid SiC favoured"}, "°C": [100, 150, 200, 250, 300, 350, 400], "Zr in a cycle": [0, 0, 0, 0, 0, 0, 0], "Si in a cycle": [0, 0, 0, 0, 0, 0, 0], "Zr from the precursor alone, with no sink for its carbon": [0, 0, 0, 0, 0, 0, 0], "Zr from the precursor alone, if its residues can form solids, and its carbon graphite, with no barrier": [0, 0, 0, 0, 0, 0, 0], "still_changing_in_the_last_cycle": "475 and 600 to 625 °C", "C left in broken ligands by its first dose": [1.5, 8.6, 17, 20, 18, 16, 16], "at_400_°C_where_the_cycles_give_no_growth": {"left_on_each_nm2": {"Si*": 16, "CCC*": 1.7, "O*": 1.6, "Zr(cyclo[C(CH2)CHCHCHCH])*": 1.4}, "most_limiting_step": "The face is still slowly filling with O, of which the doses remove less than they bring."}}, "RPBE": {"outcomes": {"50 to 275 °C": "no growth of ZrSi2", "300 to 525 °C": "no growth of ZrSi2, with solid SiC favoured", "550 °C": "no growth of ZrSi2, with solid C favoured", "575 °C": "no growth of ZrSi2, with solid SiC favoured", "600 to 650 °C": "no growth of ZrSi2"}, "°C": [100, 150, 200, 250, 300, 350, 400], "Zr in a cycle": [0, 0, 0, 0, 0, 0, 0], "Si in a cycle": [0, 0, 0, 0, 0, 0, 0], "Zr from the precursor alone, with no sink for its carbon": [0, 0, 0, 0, 0, 0, 0], "Zr from the precursor alone, if its residues can form solids, and its carbon graphite, with no barrier": [0, 0, 0, 0, 0, 0, 0], "C left in broken ligands by its first dose": [0, 0, 0, 0.0093, 0.015, 0.02, 0.027], "at_400_°C_where_the_cycles_give_no_growth": {"left_on_each_nm2": {"Si*": 6.6, "C*": 0.4, "Zr(cyclo[C(CH2)CHCHCHCH])*": 0.2, "O*": 0.2}, "most_limiting_step": "The face is still slowly filling with C, of which the doses remove less than they bring."}}, "rev-vdW-DF2, if every adsorbate crowds every other": {"50 °C": "no growth of ZrSi2, with solid Si3N4 favoured", "75 to 300 °C": "no growth of ZrSi2, with solid SiC favoured", "325 to 425 °C": "no growth of ZrSi2, with solid C favoured", "450 °C": "no growth of ZrSi2, with solid SiC favoured", "475 to 650 °C": "no growth of ZrSi2"}}, "one_simulated_cycle": {"about": "Cycle 100 of rev-vdW-DF2's simulation at 400 °C, on each nm². Only the largest amounts are given.", "doses": [{"dose": "Zr(CH3O)(MeCp)2(CH3)", "gases_given_off_less_taken_up": {}, "left_after_its_purge": {"Si*": 16, "CCC*": 1.7, "O*": 1.4, "Zr(cyclo[C(CH2)CHCHCHCH])*": 1.3, "cyclo[CCCHCHCH]*": 0.57, "N*": 0.31}, "change_in_solids": {}}, {"dose": "SiH3N(CH3)2", "gases_given_off_less_taken_up": {"H2(g)": 0.0069}, "left_after_its_purge": {"Si*": 16, "CCC*": 1.7, "O*": 1.4, "Zr(cyclo[C(CH2)CHCHCHCH])*": 1.3, "cyclo[CCCHCHCH]*": 0.57, "N*": 0.31}, "change_in_solids": {}}]}, "simulated_window_up_to_400_°C": {"rev-vdW-DF2": "none", "r²SCAN+rVV10": "none", "optB88-vdW": "none", "RPBE": "none", "agreement": "No functional has one.", "rev-vdW-DF2, if every adsorbate crowds every other": "none", "rev-vdW-DF2, if the steps whose tops weren't found have no barrier": "none"}}